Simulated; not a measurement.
{"formula": "BiF5", "space_group": "C2/c", "property": "band gap", "method": {"name": "HSE06, without phonons or spin–orbit coupling, but for the values that name the coupling", "program": "dft", "known_error": "In our tests on ten ionic halides to which it gave 4 to 6 eV, HSE06 was 1.1 to 2.6 eV narrower than the measured band gap."}, "notes": ["The change that spin–orbit coupling makes to the gap is from HSE06 made self-consistent with it.", "Coordinates of k are in the reciprocal axes of the conventional cell."], "caution": "The crystal's structure or ground state is in some doubt; see the notes after the results.", "structure": {"cell": {"a": 9.681, "b": 4.891, "c": 7.96, "beta": 115.15}, "sites": [["Bi", "4a", 0, 0, 0], ["F", "4e", 0, 0.1624, 0.25], ["F", "8f", 0.0952, 0.3296, 0.9542], ["F", "8f", 0.2025, 0.1582, 0.6457]], "relaxed_in": "r²SCAN+rVV10", "starting_structure": "a calculated one from the Materials Project"}, "values": {"band_gap_eV": 4.2, "gap_type": "indirect", "valence_top_at": "zone-boundary point k = (1, 0, 0)", "conduction_bottom_at": "Γ", "least_direct_gap_eV": 4.29, "least_direct_gap_at": "Γ", "band_gap_with_spin_orbit_eV": 4.24, "least_direct_gap_with_spin_orbit_eV": 4.33}, "ground_state": {"method": "r²SCAN+rVV10", "program": "dft", "energy_above_hull_meV_per_atom": 7, "band_gap_eV": 2.79, "band_gap_with_spin_orbit_eV": 2.83, "magnetic_order": "none"}, "notes_on_the_results": {"notes": ["The remaining notes are on the crystal's structure and ground state.", "The crystal's relaxation moved far from the starting structure.", "The crystal lies 7 meV per atom above another structure of this formula, a measured one (COD 1537392) in space group I4/m."]}, "run_times": {"this_property": ["HSE06 single point with band energies, 2 runs (12 atoms): 17 s (30 k-points, bands at 2 k-points) and 22 s (60 k-points, bands at 4 k-points) on 16 vCPUs (AMD EPYC).", "HSE06+SOC single point with band energies (12 atoms, 30 k-points, bands at 2 k-points): 94 s on 16 vCPUs (AMD EPYC).", "Together these used 35 vCPU-minutes."]}}